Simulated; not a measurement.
{"formula": "LiTl2NbS4", "space_group": "Fddd", "property": "Bader charges", "method": {"name": "r²SCAN+rVV10, with Bader's analysis of the density", "program": "our DFT code", "known_error": "In our tests on over 100 crystals, our DFT code's and VASP's mean charges of an element differed by 0.01 e in the median, and by about 0.3 e at most, in perchlorates, where our DFT code's match a calculation with all the electrons."}, "notes": ["A Bader charge is not an oxidation state: in a salt it's usually smaller, and in an alloy it also counts how the atoms share the space.", "Our own script averages the atoms' charges, and gives any maximum of the density on a bond between two like atoms of a non-metal or metalloid to those atoms.", "The values leave out spin–orbit coupling.", "The remaining notes are on the crystal's structure and ground state.", "The gap in r²SCAN+rVV10 is typically 20 to 30% too narrow, by our tests."], "values": {"mean_charges_e": {"Li": 0.88, "Tl": 0.65, "Nb": 1.86, "S": -1.01}, "mean_basin_volumes_Å3": {"Li": 3.6, "Tl": 31.7, "Nb": 13.8, "S": 32.8}}, "structure": {"origin_choice": 2, "cell": {"a": 5.946, "b": 12.869, "c": 22.157}, "sites": [["Li", "8a", 0.125, 0.125, 0.125], ["Tl", "16g", 0.125, 0.125, 0.4482], ["Nb", "8b", 0.125, 0.125, 0.625], ["S", "32h", 0.0993, 0.2744, 0.934]], "relaxed_in": "r²SCAN+rVV10", "starting_structure": "a calculated one, made by putting other elements into a structure from the Materials Project or the Crystallography Open Database and relaxing it with the learned potential PET-OMat"}, "ground_state": {"method": "r²SCAN+rVV10", "program": "our DFT code", "energy_above_hull_meV_per_atom": 47, "magnetic_order": "none"}, "run_times": {"this_property": ["Our DFT code, r²SCAN+rVV10 single point with Bader charges (16 atoms, 120 k-points): 16 s on 16 vCPUs (Intel Xeon)."]}}